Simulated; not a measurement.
{"formula": "CaAgAs", "space_group": "P-62m", "property": "plasma frequency and Fermi velocity", "method": {"name": "r²SCAN", "program": "The DFT code and BoltzTraP2 26.3.1", "known_error": "In our tests on 28 metals, its plasma frequencies missed the measured ones by 13% in the median and were mostly too high, most of all in the magnets Fe and FeSn, at 1.7 and 2.6 times the measured."}, "caution": "Some of these results are doubtful; see the notes after them.", "values": {"plasma_frequency_eV": null, "rms_fermi_velocity_1e5_m_per_s": null, "resistivity_times_mean_free_path_1e-16_ohm_m2": null}, "structure": {"cell": {"a": 7.204, "c": 4.28}, "sites": [["Ca", "3f", 0.4129, 0, 0], ["Ag", "3g", 0.7498, 0, 0.5], ["As", "1a", 0, 0, 0], ["As", "2d", "1/3", "2/3", 0.5]], "relaxed_in": "r²SCAN", "starting_structure": "a measured one from the Crystallography Open Database"}, "ground_state": {"method": "r²SCAN", "program": "dft", "energy_above_hull_meV_per_atom": 0, "magnetic_order": "none"}, "notes_on_the_results": {"notes": ["BoltzTraP2 interpolated the bands from 1430 irreducible k-points. The sums over the Fermi surface are at 300 K, without spin–orbit coupling. The plasma frequency is Drude's, unscreened. All electrons are taken to have one mean free path λ, which isn't calculated. Correlations that make electrons heavier are left out. The figures below failed a check, so they are only a guide, and aren't given as values.", "The plasma frequency is 0.19 eV in the ab plane and 0.30 along c, with a root mean square of 0.23. The root-mean-square velocity is 4.13 × 10⁵ m/s.", "The resistivity times λ is 6300 × 10⁻¹⁶ Ω m² in the ab plane and 2600 along c, with a harmonic mean of 4200. A product of over 999 isn't given as a value, since it is only rough, and the k-mesh's noise can make it far too low.", "With under 0.02 states per eV and atom at the Fermi level the sums are unsure, since the k-meshes may miss or misjudge such small pockets of carriers. The valence and conduction bands overlap by next to nothing, if at all, so the number of carriers depends strongly on the temperature.", "These figures aren't settled: between the two densest k-meshes that were used, the lowest, the middle and the highest plasma frequency differ by 0.06, 0.06 and 0.07 eV, and their root mean square by 29%.", "These figures fail our check of the slopes at some points, where the interpolated ones are about 17% too shallow.", "The remaining notes are on the crystal's structure and ground state.", "The ground state's bands, in r²SCAN, touch or overlap only slightly, and that functional can close a real gap."]}, "run_times": {"this_property": ["r²SCAN single point with band energies, 2 runs (9 atoms, 200 k-points): 43 s (bands at 48 k-points) and 60 s (bands at 96 k-points) on 4 vCPUs (AMD EPYC).", "r²SCAN single point with band energies, 7 runs (9 atoms, 200 k-points): from 21 s (bands at 320 k-points) to 82 s (bands at 592 k-points) on 16 vCPUs, summing to 5.8 min.", "BoltzTraP2, band interpolation and Boltzmann transport, 5 runs (9 atoms, 2 bands): from 2 s (48 irreducible k-points) to 14 s (1,430 irreducible k-points) on 4 vCPUs (Intel Xeon), summing to 27 s.", "Together these used 1.7 vCPU-hours."]}}